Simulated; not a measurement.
{"formula": "LaSiBO5", "space_group": "P3_1", "property": "point defect", "of": {"defect": "Eu on La's site"}, "method": {"name": "HSE06 supercell at one k-point, with the atoms held where r²SCAN left them after a search in PBEsol, and corrected for its size", "program": "VASP 6.6.1, with our DFT code for the band gap and the permittivities, and pydefect 0.10.1 for the correction", "known_error": "Levels of a 4f shell weren't checked against measurement, but in r²SCAN Eu's lay 1.1 and 2.9 eV nearer the valence band, in two crystals, than an empirical model of spectra puts them."}, "notes": ["Charges from +2 to −2 were calculated, in a supercell of 72 atoms whose images lie 9.6 Å apart. There, at one mean-value k-point, away from Γ, VASP relaxed 17 defect structures with PBEsol, and then, with r²SCAN, the best at each charge that the defect held. A relaxation stops, often at its first step in the second functional, once it is predicted to gain under 4 meV more in the first or 8 meV in the second, and that gain is counted. One that runs out of steps may have up to 50 meV left. The size correction (after Kumagai and Oba) uses a static permittivity of 10.4 to 11.8 by axis.", "Each charge's spin was set by Hund's rule. An electron that might trap itself beside it wasn't sought. Only the nearest neighbours are listed, so longer bonds may be left out.", "The remaining notes are on the crystal's structure and ground state.", "The gap in r²SCAN is typically 20 to 30% too narrow, by our tests."], "caution": "Some of these results are doubtful; see the notes after them.", "values": {"host_band_gap_eV": 7.18, "stable_charges": [0, -1], "transition_levels": [{"charges": "0/-1", "above_valence_band_eV": 3.55, "below_conduction_band_eV": 3.63}]}, "structure": {"cell": {"a": 6.89, "c": 6.738}, "sites": [["La", "3a", -0.0008, 0.4093, 0], ["Si", "3a", -0.002, 0.4135, 0.5016], ["B", "3a", 0.1011, 0.1133, 0.3123], ["O", "3a", -0.0513, 0.9476, 0.4518], ["O", "3a", 0.1348, 0.6068, 0.6611], ["O", "3a", 0.1532, 0.3465, 0.361], ["O", "3a", 0.3324, 0.1414, 0.3137], ["O", "3a", 0.5458, 0.3987, 0.6716]], "relaxed_in": "r²SCAN", "starting_structure": "a measured one from the Crystallography Open Database"}, "ground_state": {"method": "r²SCAN", "program": "our DFT code", "energy_above_hull_meV_per_atom": 0, "magnetic_order": "none"}, "notes_on_the_results": {"notes": ["VASP then ran HSE06 on two of the defect's structures and on the perfect cell, with the atoms held. Those are the states that were stable in r²SCAN or might become so, with any other spin that lay lowest in PBEsol but that neither of the two could hold, and the hybrid hasn't tested any other charge. The valence-band top is the perfect cell's highest level, moved by r²SCAN's step from its k-point to the true top, and the gap of 7.2 eV is HSE06's by our DFT code.", "As the Fermi level rises through the gap, the defect's charge goes from 0 to −1. (0/−1) lies 3.55 eV above the valence-band top and 3.63 eV below the conduction-band bottom. No positive state was found to be stable in the gap.", "Counting from the valence-band top, the study from r²SCAN's energies, in the same gap, has (0/−1) at 3.49 eV.", "At a charge of 0, with six unpaired electrons and 99% of the atoms' spin on one Eu, it has 9 O at 2.36 to 2.78 Å, where La had 9 O at 2.41 to 2.77 Å. At a charge of −1, with seven unpaired electrons and 99% of the atoms' spin on one Eu, it has 9 O at 2.45 to 2.81 Å, where La had 9 O at 2.41 to 2.77 Å.", "Where Eu has a partly filled d or f shell, its levels are less sure, since its structures and spins come from semilocal functionals, and a hybrid too can misplace such a shell. Spin–orbit coupling is left out, though it is strong in the f shell of Eu. Much of the conduction-band bottom lies on La, whose 4f levels r²SCAN misplaces, so the defect's levels are less sure than usual.", "HSE06 often makes so wide a gap too narrow, by a few tenths of an eV or, in the widest, by over 2 eV, so levels may lie further from one edge or both than is given, and one just inside the true gap may be missed.", "The remaining notes are on the crystal's structure and ground state.", "The crystal's relaxation moved far from the starting structure."]}, "run_times": {"this_property": ["Our DFT code, r²SCAN single point (24 atoms, 4×4×4 k-mesh): 14 s on 4 vCPUs (AMD EPYC).", "Our DFT code, HSE06 single point with band energies (24 atoms, 18 k-points, bands at 6 k-points): 1.7 min on 16 vCPUs (AMD EPYC).", "Our DFT code, r²SCAN single point with band energies (24 atoms, 81 k-points, bands at 4 k-points): 20 s on 4 vCPUs (AMD EPYC).", "Our DFT code, r²SCAN DFPT Γ-point phonons, permittivity and Born charges with their ground state (24 atoms, 4×4×4 k-mesh, further k-points of its own for the field's response): 64 s on 16 vCPUs (AMD EPYC).", "pydefect, finite-size charge corrections, 17 runs: 2 to 4 s each on 4 vCPUs, summing to 40 s.", "Its runs, timed or not, include those on the perfect crystal, and the semilocal search for the defect's structures."]}}